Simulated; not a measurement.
{"formula": "Ca2Ir3ZnGe4", "space_group": "P-4m2", "property": "orbital make-up of the electronic states", "method": {"name": "r²SCAN, with Löwdin's projections of the states", "program": "our DFT code", "known_error": "In our tests on 61 crystals, our DFT code and VASP agreed within 0.05 eV on a centre and 1 point on a share nine times in ten, but another choice of orbitals often changes a share by 10 to 60% of itself, and typically moves a centre by 0.1 eV, or by 0.3 for an early metal's d and 0.7 for a metal's p."}, "notes": ["Our DFT code projects the states on free atoms' orbitals, made orthogonal by Löwdin's method, and our own script averages over energy, so counts and shares are approximate.", "A shell's centre is the mean energy of the middle 80% of its filled states, over all its element's atoms, and its marks are the means around their 10% and 90% points. Its count includes its share of the bonds, so a formally empty shell has one too.", "In our tests against measurement (in arXiv:1505.05245 and arXiv:2007.11150), r²SCAN put the d states of Zn and Cd 1.6 to 3.2 eV too high.", "Energies are from the Fermi level, and states are counted down to −12 eV, or −17 for Zn 3d, Ge 4s and Ge 4p. A shell may have gaps between its marks, so its centre is a mean and needn't be a level. Weight in a distant band can pull a mark far out, and the centre too.", "Densities of states are of both spins, and are converged to about 5%, except beside narrow peaks and in dips. Those at the Fermi level are averaged over about 0.1 eV, so beside a steep edge they take in its tail.", "The rest of the states lies in shells that aren't named, such as most elements' outer s, or in no orbital, as between the atoms. Most metals' empty p shells aren't projected on, so their neighbours' counts and shares take in part of that weight.", "The empty d shell of Ca is projected on for the shares, and not for the counts.", "The d shell of Ca is wide enough to take in part of the neighbours' states, so its weight at the Fermi level can be too high.", "These states are calculated without spin–orbit coupling, which would split Ir 5d."], "structure": {"cell": {"a": 4.181, "c": 10.412}, "sites": [["Ca", "2g", 0, 0.5, 0.2533], ["Ir", "1a", 0, 0, 0], ["Ir", "2g", 0, 0.5, 0.627], ["Zn", "1b", 0.5, 0.5, 0], ["Ge", "1c", 0.5, 0.5, 0.5], ["Ge", "1d", 0, 0, 0.5], ["Ge", "2g", 0, 0.5, 0.8621]], "relaxed_in": "r²SCAN", "starting_structure": "a calculated one from the Alexandria database"}, "values": {"filled_shells": {"Ir 5d": {"electrons_per_atom": 8.2, "centre_eV": -2.98, "lower_mark_eV": -5.3, "upper_mark_eV": -1.1}, "Zn 3d": {"electrons_per_atom": 9.9, "centre_eV": -7.79, "lower_mark_eV": -8.0, "upper_mark_eV": -7.5}, "Ge 4s": {"electrons_per_atom": 1.5, "centre_eV": -9.38, "lower_mark_eV": -11.3, "upper_mark_eV": -3.9}, "Ge 4p": {"electrons_per_atom": 3.1, "centre_eV": -3.83, "lower_mark_eV": -6.9, "upper_mark_eV": -0.7}}, "states_at_the_fermi_level_per_eV_per_atom": 0.52, "mean_states_per_eV_per_atom_in_ranges_from_the_fermi_level": {"−1.5 to 0 eV": 0.5, "−0.3 to 0 eV": 0.48, "0 to 0.3 eV": 0.51, "0 to 1.5 eV": 0.4}, "shares_at_the_fermi_level_percent": {"Ir 5d": 39, "Ge 4p": 34, "Ca 3d": 15, "Ge 4s": 3, "the rest": 9}, "states_at_the_fermi_level_per_eV_per_atom_of_its_element": {"Ca 3d": 0.4, "Ir 5d": 0.67, "Zn 3d": 0.019, "Ge 4s": 0.034, "Ge 4p": 0.45}}, "ground_state": {"method": "r²SCAN", "program": "our DFT code", "energy_above_hull_meV_per_atom": 86, "magnetic_order": "none"}, "notes_on_the_results": {"notes": ["Within 1.5 eV of the Fermi level the density of states, per eV and atom and averaged over about 0.1 eV, is highest (0.59) at −1.45 eV. Within 1.5 eV of the Fermi level it is lowest (0.24) at the upper end of that range."]}, "run_times": {"this_property": ["Our DFT code, r²SCAN single point with density of states, 2 runs (10 atoms, 324 k-points, 1,792-point k-mesh for the density of states): 25 to 31 s each on 16 vCPUs (AMD EPYC).", "Of these, the runs added for the analysis of the shells (methods run: r²SCAN) used 6.7 vCPU-minutes.", "Of these, the runs added for the analysis of the Fermi level (methods run: r²SCAN) used 8.3 vCPU-minutes.", "A calculation may also rest on runs that weren't added for it."]}}